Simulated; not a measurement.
{"formula": "MgPdPt2O6", "space_group": "Cmmm", "property": "shifts of the vibrations at Γ with pressure", "method": {"name": "harmonic modes at Γ, from force constants by perturbation theory in r²SCAN, in cells with 2% less and more volume, with the shape and atoms relaxed", "program": "The DFT code, with our own scripts for the modes and their slopes", "known_error": "In our tests on 14 insulators without moments, half of 62 measured slopes, all under 10 cm⁻¹ per GPa, were met within 0.4, and nine in ten within 1.1."}, "notes": ["A Grüneisen parameter is −d ln ν/d ln V, and a slope is that times the frequency over the bulk modulus, both at zero pressure and 0 K.", "In our tests, two codes' Grüneisen parameters differed by up to 0.15 for lines above 170 cm⁻¹, and mostly by up to 0.4 for those from 90 to 150, and none under 90 was compared. For a line near 90 cm⁻¹ that pressure softens fast, they were −5.9 and −4.4.", "Polar modes are taken at their transverse frequencies.", "The values leave out spin–orbit coupling."], "caution": "The crystal's structure or ground state is in some doubt; see the notes after the results.", "structure": {"cell": {"a": 7.079, "b": 9.92, "c": 3.17}, "sites": [["Mg", "2a", 0, 0, 0], ["Pd", "2b", 0.5, 0, 0], ["Pt", "4f", 0.25, 0.25, 0.5], ["O", "4j", 0, 0.1482, 0.5], ["O", "8p", 0.2125, 0.3723, 0]], "relaxed_in": "r²SCAN", "starting_structure": "a calculated one from the Open Quantum Materials Database"}, "values": {"highest_mode_slope_cm-1_per_GPa": 5.2, "highest_mode_gruneisen_parameter": 1.47, "least_gruneisen_parameter_of_modes_from_50_cm-1": 0.5, "modes": [{"frequency_cm-1": 128, "symmetry": "Au", "allowed_in": "neither Raman nor infrared", "gruneisen_parameter": 0.5, "slope_cm-1_per_GPa": 0.3, "kinetic_energy_and_motion": "Pt 91%"}, {"frequency_cm-1": 145, "symmetry": "B3u", "allowed_in": "infrared", "gruneisen_parameter": 1.9, "slope_cm-1_per_GPa": 1.3, "kinetic_energy_and_motion": "Pt 55%, Mg 40%"}, {"frequency_cm-1": 155, "symmetry": "B2u", "allowed_in": "infrared", "gruneisen_parameter": 1.4, "slope_cm-1_per_GPa": 1.1, "kinetic_energy_and_motion": "Pt 65%"}, {"frequency_cm-1": 162, "symmetry": "B1u", "allowed_in": "infrared", "gruneisen_parameter": 0.6, "slope_cm-1_per_GPa": 0.5, "kinetic_energy_and_motion": "Pd 81%, Pt 16%"}, {"frequency_cm-1": 180, "symmetry": "B3u", "allowed_in": "infrared", "gruneisen_parameter": 2.59, "slope_cm-1_per_GPa": 2.2, "kinetic_energy_and_motion": "Mg 48%, Pt 38%"}, {"frequency_cm-1": 228, "symmetry": "B1u", "allowed_in": "infrared", "gruneisen_parameter": 1.79, "slope_cm-1_per_GPa": 2.0, "kinetic_energy_and_motion": "Mg 81%"}, {"frequency_cm-1": 238, "symmetry": "B3u", "allowed_in": "infrared", "gruneisen_parameter": 1.44, "slope_cm-1_per_GPa": 1.6, "kinetic_energy_and_motion": "Pd 57%, Pt 26%"}, {"frequency_cm-1": 262, "symmetry": "B2u", "allowed_in": "infrared", "gruneisen_parameter": 2.14, "slope_cm-1_per_GPa": 2.7, "kinetic_energy_and_motion": "Mg 36%, Pt 32%, Pd 28%"}, {"frequency_cm-1": 287, "symmetry": "B2u", "allowed_in": "infrared", "gruneisen_parameter": 1.94, "slope_cm-1_per_GPa": 2.7, "kinetic_energy_and_motion": "Mg 42%, Pd 35%, Pt 19%"}, {"frequency_cm-1": 303, "symmetry": "B1g", "allowed_in": "Raman", "gruneisen_parameter": 1.26, "slope_cm-1_per_GPa": 1.9, "kinetic_energy_and_motion": "O 100%"}, {"frequency_cm-1": 320, "symmetry": "B3g", "allowed_in": "Raman", "gruneisen_parameter": 1.41, "slope_cm-1_per_GPa": 2.2, "kinetic_energy_and_motion": "O 100%"}, {"frequency_cm-1": 379, "symmetry": "Ag", "allowed_in": "Raman", "gruneisen_parameter": 1.39, "slope_cm-1_per_GPa": 2.5, "kinetic_energy_and_motion": "O 100%"}, {"frequency_cm-1": 413, "symmetry": "B1u", "allowed_in": "infrared", "gruneisen_parameter": 1.64, "slope_cm-1_per_GPa": 3.3, "kinetic_energy_and_motion": "O 84%"}, {"frequency_cm-1": 438, "symmetry": "B2u", "allowed_in": "infrared", "gruneisen_parameter": 0.84, "slope_cm-1_per_GPa": 1.8, "kinetic_energy_and_motion": "O 94%"}, {"frequency_cm-1": 504, "symmetry": "Ag", "allowed_in": "Raman", "gruneisen_parameter": 1.29, "slope_cm-1_per_GPa": 3.1, "kinetic_energy_and_motion": "O 100%"}, {"frequency_cm-1": 525, "symmetry": "B3u", "allowed_in": "infrared", "gruneisen_parameter": 1.22, "slope_cm-1_per_GPa": 3.1, "kinetic_energy_and_motion": "O 81%"}, {"frequency_cm-1": 544, "symmetry": "B2u", "allowed_in": "infrared", "gruneisen_parameter": 1.15, "slope_cm-1_per_GPa": 3.0, "kinetic_energy_and_motion": "O 85%"}, {"frequency_cm-1": 556, "symmetry": "B3g", "allowed_in": "Raman", "gruneisen_parameter": 1.47, "slope_cm-1_per_GPa": 3.9, "kinetic_energy_and_motion": "O 100%; stretches Pt–O"}, {"frequency_cm-1": 569, "symmetry": "B2g", "allowed_in": "Raman", "gruneisen_parameter": 1.5, "slope_cm-1_per_GPa": 4.1, "kinetic_energy_and_motion": "O 100%; stretches Pt–O"}, {"frequency_cm-1": 602, "symmetry": "Au", "allowed_in": "neither Raman nor infrared", "gruneisen_parameter": 1.37, "slope_cm-1_per_GPa": 4.0, "kinetic_energy_and_motion": "O 91%; stretches Pt–O"}, {"frequency_cm-1": 614, "symmetry": "B1u", "allowed_in": "infrared", "gruneisen_parameter": 1.34, "slope_cm-1_per_GPa": 4.0, "kinetic_energy_and_motion": "O 90%; stretches Pt–O"}, {"frequency_cm-1": 622, "symmetry": "B3u", "allowed_in": "infrared", "gruneisen_parameter": 1.67, "slope_cm-1_per_GPa": 5.0, "kinetic_energy_and_motion": "O 95%; stretches Pt–O"}, {"frequency_cm-1": 629, "symmetry": "B1g", "allowed_in": "Raman", "gruneisen_parameter": 1.65, "slope_cm-1_per_GPa": 5.0, "kinetic_energy_and_motion": "O 100%; stretches Pt–O"}, {"frequency_cm-1": 690, "symmetry": "B1g", "allowed_in": "Raman", "gruneisen_parameter": 1.4, "slope_cm-1_per_GPa": 4.7, "kinetic_energy_and_motion": "O 100%; stretches Pd–O and Pt–O"}, {"frequency_cm-1": 699, "symmetry": "B2u", "allowed_in": "infrared", "gruneisen_parameter": 1.45, "slope_cm-1_per_GPa": 4.9, "kinetic_energy_and_motion": "O 91%; stretches Pd–O and Pt–O"}, {"frequency_cm-1": 724, "symmetry": "Ag", "allowed_in": "Raman", "gruneisen_parameter": 1.4, "slope_cm-1_per_GPa": 4.9, "kinetic_energy_and_motion": "O 100%; stretches Pd–O and Pt–O"}, {"frequency_cm-1": 730, "symmetry": "B3u", "allowed_in": "infrared", "gruneisen_parameter": 1.47, "slope_cm-1_per_GPa": 5.2, "kinetic_energy_and_motion": "O 90%; stretches Pd–O and Pt–O"}], "bulk_modulus_GPa": 207, "percent_change_of_axes_for_1_percent_of_volume": {"a": 0.36, "b": 0.31, "c": 0.33}}, "ground_state": {"method": "r²SCAN", "program": "dft", "energy_above_hull_meV_per_atom": 0, "magnetic_order": "none"}, "notes_on_the_results": {"notes": ["A separate calculation of its harmonic spectrum, by frozen waves, found no imaginary mode at its own wavevectors.", "The remaining notes are on the crystal's structure and ground state.", "In our tests on compounds of Rh, Ir, Pd, Pt or Au with oxygen or a halogen, so narrow a gap in r²SCAN was typically 45 to 65% narrower than HSE06's, which may itself be too wide."]}, "run_times": {"this_property": ["r²SCAN relaxation in a fixed cell, 6 runs (10 atoms, 360 k-points): from 7 s (2 steps) to 13 s (4 steps) on 16 vCPUs (AMD EPYC), summing to 60 s.", "r²SCAN DFPT Γ-point phonons with their ground state, 3 runs (10 atoms, 240 k-points): 36 to 43 s each on 16 vCPUs (Intel Xeon), summing to 2.0 min.", "Together these used 48 vCPU-minutes."]}}